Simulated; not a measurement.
{"formula": "Sc3Au2Al3", "space_group": "P-62m", "property": "Mössbauer parameters", "of": {"nucleus": "197Au"}, "method": {"name": "r²SCAN", "program": "dft", "known_error": "Those of linear gold(I) were 11 to 38% too small, and those of square-planar gold(III) up to 1.9 mm/s off, most of all where the measured one is near zero."}, "notes": ["Spin–orbit coupling is left out, which can move the gradients at and beside Au. In our tests it moved some heavy elements' by next to nothing, and Bi's in Bi₂Se₃ by over half.", "The line was fitted to shifts from −1.47 to +2.45 mm/s, so one outside that range may be further off."], "values": {"sites": {"Au": {"isomer_shift_mm_per_s": null, "quadrupole_splitting_mm_per_s": 1.67, "Vzz_1e21_V_per_m2": 15.7, "asymmetry": 0, "Vzz_axis": "along c"}}}, "structure": {"cell": {"a": 7.174, "c": 3.459}, "sites": [["Sc", "3f", 0.4048, 0, 0], ["Au", "2d", "1/3", "2/3", 0.5], ["Al", "3g", 0.7708, 0, 0.5]], "relaxed_in": "r²SCAN", "starting_structure": "a calculated one from the Alexandria database"}, "ground_state": {"method": "r²SCAN", "program": "dft", "energy_above_hull_meV_per_atom": 93, "magnetic_order": "none"}, "notes_on_the_results": {"notes": ["The parameters are for atoms at rest. Velocities are for the γ ray of 77.3 keV. The splitting has the sign of eQVzz, for the ground level's tabulated quadrupole moment Q of +547 mb (Stone, IAEA, INDC(NDS)-0833, 2021).", "At Au the isomer shift comes out as +6.71 mm/s.", "By Löwdin's projections in the DFT code, Au's d orbitals hold 9.53 electrons, and dxy + dx²−y² − (dxz + dyz)/2 − dz² is −0.03, with z along the axis of Vzz. These counts move charge from anions to cations, so they compare only between sites with like neighbours, and to about 0.03 electron. A positive imbalance makes Vzz more positive, but uneven p orbitals, which aren't counted, often outweigh it.", "The isomer shift is against a source in Pt, from the density at the nucleus by a straight line that is fitted to the measured shifts of 12 sites. It misses those by nearly a fifth of their range, so the shift isn't given as a value."]}, "run_times": {"this_property": ["r²SCAN single point with electric field gradients (8 atoms, 3,456 k-points): 1.9 min on 4 vCPUs (Intel Xeon).", "r²SCAN single point with electric field gradients on a coarser k-mesh as a check (8 atoms, 1,458 k-points): 24 s on 4 vCPUs (Intel Xeon).", "r²SCAN single point (8 atoms, 686 k-points): 32 s on 4 vCPUs (Intel Xeon).", "Together these used 11 vCPU-minutes."]}}